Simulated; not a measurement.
{"formula": "RbZn2MnCl8", "space_group": "P-1", "property": "magnetic ordering temperature, exchange couplings and magnons", "method": {"name": "r²SCAN+U+rVV10 (U = 1.7 eV on Mn) fit to collinear orders' energies, with a classical Monte Carlo", "program": "The DFT code and UppASD 6.0.2", "known_error": "On oxides and fluorides with a U it was mostly too low, and came within a quarter of the measured ordering temperature for 7 of 9 in our first test but only 1 of 11 in a second, where it gave 0.1 to 2 times the measured one, and it was far too high for a ferromagnetic iodide."}, "notes": ["These values belong to the calculated collinear order, which may well not be the real one, and another order would have others.", "The couplings are from the energies of collinear orders, with the relaxed crystal held. 14 runs were made, in cells of up to 24 atoms. The k-meshes have 36 to 40 points.", "The Curie–Weiss temperature is much rougher than an ordering temperature, and can have the wrong sign where couplings compete.", "A coupling's neighbours are the number of such pairs that an atom of its first site has, on average.", "With the same couplings, quantum spins S would have mean-field and Curie–Weiss temperatures (S + 1)/S times as large as these classical ones.", "With a U the couplings and magnons may still be too strong. Classical spins order too low, which can hide that in the temperature.", "The remaining notes are on the crystal's structure and ground state.", "In our tests on five chlorides and bromides, the gap in r²SCAN with a U was up to 1.5 eV too narrow.", "r²SCAN+U+rVV10 can choose the wrong magnetic order, or give one to a crystal that really has none.", "With a U, an order of the d orbitals can distort a crystal far more than it really does."], "caution": "Some of these results are doubtful; see the notes after them.", "values": {"curie_temperature_K": 4.6, "mean_field_temperature_K": 7.6, "curie_weiss_temperature_K": 7.6, "model_keeps_the_order": true, "magnon_bandwidth_meV": 2.2, "spin_wave_stiffness_meV_Å2": 4.9, "exchange_stiffness_pJ_per_m": 0.03, "mean_spins_with_what_they_induce_μB": {"Mn": 4.0}, "chief_couplings": [{"pair": "Mn–Mn", "distance_Å": 6.08, "neighbours": 2, "J_meV": 0.54}, {"pair": "Mn–Mn", "distance_Å": 6.11, "neighbours": 2, "J_meV": 0.48}, {"pair": "Mn–Mn", "distance_Å": 6.24, "neighbours": 2, "J_meV": -0.1}, {"pair": "Mn–Mn", "distance_Å": 9.46, "neighbours": 2, "J_meV": 0.07}]}, "structure": {"cell": {"a": 6.076, "b": 6.11, "c": 9.459, "alpha": 72.59, "beta": 74.98, "gamma": 61.65}, "sites": [["Rb", "1a", 0, 0, 0], ["Zn", "2i", 0.2375, 0.2305, 0.2644], ["Mn", "1h", 0.5, 0.5, 0.5], ["Cl", "2i", 0.135, 0.789, 0.6647], ["Cl", "2i", 0.223, 0.5624, 0.3452], ["Cl", "2i", 0.3324, 0.3197, 0.0204], ["Cl", "2i", 0.4321, 0.1514, 0.6512]], "relaxed_in": "r²SCAN+U+rVV10 (U = 1.7 eV on Mn)", "starting_structure": "a calculated one from the Alexandria database"}, "ground_state": {"method": "r²SCAN+U+rVV10", "program": "dft", "energy_above_hull_meV_per_atom": 56, "magnetic_order": "ferromagnetic", "kind_of_order_is_decided_in_this_method": false}, "notes_on_the_results": {"notes": ["They are fitted to E = −Σ J e·e over pairs of unit vectors, so a positive J favours parallel spins. There are 4 couplings, out to 9.5 Å, which take in those of longer bonds. The fit misses the energies by 0.06 meV per spin, where those energies span 2.2 meV per spin. So large a misfit could hide weak couplings that matter, so the results are rough.", "All of one atom's couplings add up to: Mn +1.97 meV.", "In the model this order is stable against every small turn, so no spiral, canting or other order lies lower.", "The magnons are from linear spin-wave theory without anisotropy. Their stiffness is the geometric mean of three principal values that run from 2.7 to 14 meV Å².", "The remaining notes are on the crystal's structure and ground state.", "The crystal's relaxation moved far from the starting structure.", "The crystal's relaxation began in space group R-3 with 12 atoms in the primitive cell, and didn't keep that symmetry.", "The magnetic order is undecided, since the lowest states are too close to rank with confidence."]}, "run_times": {"this_property": ["r²SCAN+U+rVV10 single point, 14 runs (24 atoms, spin-polarised): from 7 s (36 k-points) to 36 s (40 k-points) on 16 vCPUs, summing to 5.3 min.", "UppASD, classical Heisenberg Monte Carlo temperature scan with the model's ground state and spin waves (1 spin and 4 couplings per cell, supercells of some thousands of spins): 24 s on 16 vCPUs (AMD EPYC).", "Together these used 91 vCPU-minutes."]}}